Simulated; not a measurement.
{"formula": "Ni3FeSn2(PO4)6", "space_group": "R3", "property": "orbital make-up of the electronic states", "method": {"name": "r²SCAN+U (U = 2.4 eV on Ni and 2.5 eV on Fe), with Löwdin's projections of the states", "program": "our DFT code", "known_error": "In our tests on eleven compounds of Cr to Ni, VASP's U, which acts on other orbitals than our DFT code's, gave the d states 1 to 9 points more of the valence edge, in one made the lowest empty state another band's, and moved the d states' centre up by up to 0.4 eV and the anion's p down by up to 0.6 in the five where those were compared, while another choice of orbitals often changes a share by 10 to 60% of itself."}, "notes": ["Our DFT code projects the states on free atoms' orbitals, made orthogonal by Löwdin's method, and our own script averages over energy, so counts and shares are approximate.", "A shell's centre is the mean energy of the middle 80% of its filled states, over all its element's atoms, and its marks are the means around their 10% and 90% points. Its count includes its share of the bonds, so a formally empty shell has one too.", "What a shell has below the lowest energy that is counted, as in the 2s bands of N, O and F, is left out, so its count can be short.", "Energies are from the Fermi level, and states are counted down to −12 eV, or −17 for Sn 5s. A shell may have gaps between its marks, so its centre is a mean and needn't be a level. Weight in a distant band can pull a mark far out, and the centre too.", "The U lowers the filled states of the shell that it acts on and raises the empty ones, so these figures depend on its size.", "Densities of states are of both spins, and are converged to about 5%, except beside narrow peaks and in dips. Those at the Fermi level are averaged over about 0.1 eV, so beside a steep edge they take in its tail.", "The rest of the states lies in shells that aren't named, such as most elements' outer s, or in no orbital, as between the atoms. Most metals' empty p shells aren't projected on, so their neighbours' counts and shares take in part of that weight.", "These states are calculated without spin–orbit coupling, which would split Sn 5p.", "The remaining notes are on the crystal's structure and ground state.", "r²SCAN+U can choose the wrong magnetic order, or give one to a crystal that really has none."], "caution": "The crystal's structure or ground state is in some doubt; see the notes after the results.", "values": {"filled_shells": {"Ni 3d": {"electrons_per_atom": 8.1, "centre_eV": -2.54, "lower_mark_eV": -5.5, "upper_mark_eV": -0.6}, "Fe 3d": {"electrons_per_atom": 5.6, "centre_eV": -5.99, "lower_mark_eV": -8.1, "upper_mark_eV": -2.1}, "Sn 5s": {"electrons_per_atom": 0.7, "centre_eV": -8.44, "lower_mark_eV": -10.5, "upper_mark_eV": -4.0}, "Sn 5p": {"electrons_per_atom": 0.9, "centre_eV": -6.23, "lower_mark_eV": -9.4, "upper_mark_eV": -2.9}, "P 3p": {"electrons_per_atom": 1.0, "centre_eV": -5.44, "lower_mark_eV": -7.7, "upper_mark_eV": -2.4}, "O 2p": {"electrons_per_atom": 5.1, "centre_eV": -3.34, "lower_mark_eV": -7.3, "upper_mark_eV": -0.7}}, "states_at_the_fermi_level_per_eV_per_atom": 0.25, "mean_states_per_eV_per_atom_in_ranges_from_the_fermi_level": {"−1.5 to 0 eV": 0.73, "−0.3 to 0 eV": null, "0 to 0.3 eV": 0.093, "0 to 1.5 eV": 0.019}, "shares_at_the_fermi_level_percent": {"O 2p": 72, "Ni 3d": 25, "the rest": 2}, "states_at_the_fermi_level_per_eV_per_atom_of_its_element": {"Ni 3d": 0.76, "Fe 3d": 0.028, "Sn 5s": 0.003, "Sn 5p": 0.005, "P 3p": 0.008, "O 2p": 0.27}}, "structure": {"cell": {"a": 8.61, "c": 20.279}, "sites": [["Ni", "3a", 0, 0, 0], ["Ni", "3a", 0, 0, 0.2065], ["Ni", "3a", 0, 0, 0.4992], ["Fe", "3a", 0, 0, 0.7023], ["Sn", "3a", 0, 0, 0.3535], ["Sn", "3a", 0, 0, 0.8534], ["P", "9b", -0.0006, 0.7031, 0.1032], ["P", "9b", 0.0363, 0.3687, 0.2683], ["O", "9b", -0.0059, 0.8243, 0.4256], ["O", "9b", 0.0068, 0.1762, 0.2818], ["O", "9b", 0.0053, 0.8326, 0.7794], ["O", "9b", 0.0052, 0.7978, 0.1659], ["O", "9b", 0.0143, 0.2065, 0.6633], ["O", "9b", 0.1366, 0.679, 0.708], ["O", "9b", 0.1375, 0.4531, 0.2065], ["O", "9b", 0.1648, 0.4903, 0.5917]], "relaxed_in": "r²SCAN+U (U = 2.4 eV on Ni and 2.5 eV on Fe)", "starting_structure": "a calculated one from the Alexandria database"}, "ground_state": {"method": "r²SCAN+U", "program": "our DFT code", "energy_above_hull_meV_per_atom": 110, "magnetic_order": "ferrimagnetic", "kind_of_order_is_decided_in_this_method": false}, "notes_on_the_results": {"notes": ["No mean is given from −0.3 to 0 eV, since so many states lie near the range's far end that the table's steps of 0.05 eV, with a slight error in the Fermi level, could change it by over a tenth.", "Within 1.5 eV of the Fermi level the density of states, per eV and atom and averaged over about 0.1 eV, is highest (0.97) at −0.90 eV. It stays above half of that from −1.78 to −0.23 eV, which reaches beyond those 1.5 eV. Within 1.5 eV of the Fermi level it is lowest (0.000) at +1.30 eV.", "The remaining notes are on the crystal's structure and ground state.", "The magnetic order is undecided, since the lowest states are too close to rank with confidence.", "The Fe ions lie on a symmetry axis and, by a rough count from the net moment, may have their d level partly filled, and no run started from a Jahn–Teller distortion that alternates from ion to ion. So r²SCAN+U could have missed a gap that needs such a distortion, or an order of the orbitals or charges.", "The electrons with a U may settle in several states, and this is the lowest that a search found in this cell.", "The ground state's Fermi level lies less than 0.1 eV below a gap of about 2.4 eV, with 1 hole between them for every 36 atoms. A functional without exact exchange, or a high symmetry, can spread out a carrier that the real crystal traps.", "The crystal comes out as a metal with its U, which suits insulators: a U favours moments, and an order of charges or orbitals that would open a gap can be missed."]}, "run_times": {"this_property": ["Our DFT code, r²SCAN+U single point with density of states (36 atoms, 5×5×5 k-mesh, 10×10×10 k-mesh for the density of states, spin-polarised): 14 min on 16 vCPUs (AMD EPYC)."]}}